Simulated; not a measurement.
{"material": "amorphous Si₈₈Na₁₂ oxide", "family": "silicate glasses and oxynitrides", "design": {"base": "Si", "second": "Na", "second_percent": 12, "third": null, "third_percent": 0, "fourth": null, "fourth_percent": 0, "nitrogen": 0}, "nominal_atomic_percent": {"Na": 4.26, "O": 64.54, "Si": 31.21}, "method": "One cell of this glass, which learned potentials quenched from the melt and DFT then relaxed. One cell's values scatter about the glass's. Springs kept the hot anions from pairing. So fast a quench leaves more disorder than a real glass has, and the composition may really crystallise or unmix. VASP then calculated the cells in r²SCAN+rVV10 at one k-point, without spin. A cell counts as relaxed if no force is over 0.15 eV/Å. A learned potential proposes how the ions follow a strain or a field, and directions in which it slides are pinned. That can leave one cell's modulus a fifth too high. The moduli are Voigt's averages, an upper bound. Neighbours are counted within 1.32 times the cation's usual distance to its three nearest anions, and their means are over the cations. The mean bond length averages each kind of bond's median. The formation energy is from the elements' crystals and molecules, whose runs had their own cutoff and k-meshes, with no correction. The electrons' responses are plain r²SCAN's. The spectrum is of independent electrons on a finer mesh, with the empty bands raised by HSE06's shift. Tauc's line is fitted where α is 30,000 to 200,000 per cm, and no gap is given where it ends well below the cells' lowest transitions. The index is at 633 nm, from ε∞ in a finite field, with that spectrum's dispersion.", "check_against_measurements": {"summary": "Against measurements on dense films and bulk glasses of oxides and oxynitrides, this method's mean error, and its root-mean-square error in a change, were: density 1% low and 5% (45 cases); Young's modulus 18% low and 21% (29 cases); index 1% high and 3% (34 cases); dielectric constant κ 3% low and 37% (76 cases); Tauc gap 13% low and 23% (31 cases, and 1 with no value). Over amorphous materials of all sorts, they were 1% high and 2% for 50 bond lengths, and 1% high and 13% for 53 coordination numbers. No formation energy or thermal conductivity was compared.", "properties": {"density": {"bar": "met", "least_change_taken_as_resolved": "12%"}, "Young's modulus": {"bar": "missed, with an error in a change of 21% (23% among films), against a bar of 11% and 64% for predicting no change", "least_change_taken_as_resolved": "26%"}, "refractive index": {"bar": "missed, with an error in a change of 4.1% among films, against a bar of 3.5% and 19% for predicting no change", "least_change_taken_as_resolved": "7%"}, "dielectric constant κ": {"bar": "missed, with an error in a change of 37% (45% among films), against a bar of 15% and 90% for predicting no change", "least_change_taken_as_resolved": "45%"}, "Tauc gap": {"bar": "missed, with an error in a change of 23%, against a bar of 9% and 39% for predicting no change", "least_change_taken_as_resolved": "26%"}, "mean bond length": {"bar": "missed, with an error in a change of 2.7% among films, against a bar of 2% and 22% for predicting no change", "least_change_taken_as_resolved": "4%"}, "mean coordination number": {"bar": "missed, with an error in a change of 13% (15% among films), against a bar of 10% and 69% for predicting no change", "least_change_taken_as_resolved": "17%"}}}, "atoms_in_the_cell": {"Na": 6, "O": 65, "Si": 31}, "density_g_per_cm3": 2.407, "youngs_modulus_gpa": 86.851, "mean_coordination": 4.351, "mean_bond_length_angstrom": 1.827, "formation_energy_ev_per_atom": -2.905, "bulk_modulus_gpa": 48.82, "shear_modulus_gpa": 36.083, "failures": [], "structure_from_the_learned_potential": {"cubic_cell_side_angstrom": 11.253, "positions_angstrom": {"Na": [[4.44, 0.909, 5.709], [5.909, 8.1, 11.104], [7.355, 1.127, 4.458], [5.622, 4.614, 6.896], [10.431, 7.288, 6.969], [4.544, 0.587, 1.811]], "O": [[4.08, 6.223, 2.563], [1.977, 10.182, 6.764], [7.959, 3.0, 7.733], [10.131, 5.99, 9.248], [2.288, 2.224, 9.178], [4.349, 1.34, 10.546], [8.785, 8.055, 10.309], [5.605, 5.64, 0.456], [4.489, 9.713, 6.352], [5.198, 10.016, 3.949], [3.386, 8.606, 8.445], [7.105, 6.136, 3.698], [7.638, 4.436, 5.594], [0.336, 2.913, 7.535], [10.21, 9.422, 7.55], [2.763, 5.887, 4.949], [9.006, 10.456, 5.42], [8.388, 10.168, 0.424], [7.168, 11.117, 2.595], [1.417, 6.152, 9.815], [5.77, 7.903, 8.347], [6.431, 1.343, 6.421], [7.013, 7.676, 5.851], [4.608, 3.717, 1.972], [8.185, 7.01, 7.983], [0.027, 5.695, 5.304], [10.762, 10.053, 10.513], [6.568, 1.194, 9.066], [1.476, 5.091, 7.163], [9.297, 7.265, 4.572], [9.317, 2.477, 5.354], [0.017, 6.647, 2.871], [5.232, 5.585, 9.051], [7.365, 8.658, 3.354], [7.534, 9.601, 7.511], [5.546, 9.482, 1.401], [1.611, 7.441, 0.816], [10.88, 5.777, 0.45], [11.218, 0.665, 5.186], [0.599, 3.295, 5.147], [0.16, 9.335, 4.863], [2.034, 11.179, 10.439], [0.254, 3.795, 10.033], [6.076, 3.416, 10.378], [7.644, 5.64, 10.182], [4.938, 1.895, 3.798], [6.631, 1.095, 0.402], [6.969, 3.535, 3.224], [4.917, 4.618, 4.462], [9.039, 1.26, 1.372], [2.989, 5.203, 0.452], [8.736, 0.544, 7.683], [11.177, 1.262, 9.659], [10.781, 2.135, 3.091], [9.92, 4.557, 6.89], [0.306, 0.619, 1.0], [9.368, 4.849, 3.589], [1.498, 7.668, 6.425], [3.779, 7.21, 10.281], [3.677, 0.057, 8.344], [3.689, 6.377, 7.339], [10.187, 10.835, 3.055], [10.322, 8.32, 1.116], [2.73, 9.091, 4.525], [4.763, 7.476, 4.698]], "Si": [[10.433, 0.901, 2.117], [8.744, 3.577, 6.453], [4.317, 9.032, 4.874], [3.077, 0.884, 9.619], [7.803, 0.256, 1.142], [7.692, 7.49, 4.393], [10.354, 6.086, 4.081], [1.532, 9.092, 5.646], [8.683, 6.66, 9.477], [9.587, 9.171, 11.195], [0.088, 7.075, 1.328], [0.041, 5.366, 10.185], [7.085, 8.081, 7.417], [10.819, 2.164, 4.719], [6.125, 5.037, 10.271], [5.919, 1.802, 10.378], [4.326, 5.176, 1.351], [4.312, 7.162, 8.664], [4.155, 6.058, 4.164], [7.797, 4.701, 3.978], [2.318, 6.267, 6.462], [2.468, 6.57, 10.972], [0.421, 0.128, 10.697], [8.992, 10.287, 7.121], [5.318, 3.357, 3.411], [0.25, 4.272, 6.439], [6.292, 9.712, 2.748], [7.373, 1.435, 7.669], [0.68, 2.569, 9.038], [10.425, 10.595, 4.654], [3.38, 9.912, 7.565]]}}, "structure_relaxed_by_dft": {"cubic_cell_side_angstrom": 11.223, "positions_angstrom": {"Na": [[4.501, 0.758, 5.642], [5.881, 8.127, 11.076], [7.321, 1.173, 4.45], [5.56, 4.432, 6.898], [10.423, 7.281, 6.993], [4.487, 0.59, 1.764]], "O": [[4.065, 6.176, 2.566], [1.974, 10.162, 6.755], [7.92, 3.017, 7.75], [10.129, 6.005, 9.211], [2.284, 2.208, 9.105], [4.329, 1.352, 10.519], [8.752, 8.039, 10.271], [5.61, 5.615, 0.471], [4.485, 9.644, 6.361], [5.209, 9.966, 3.984], [3.359, 8.552, 8.439], [7.069, 6.121, 3.679], [7.592, 4.446, 5.596], [0.308, 2.89, 7.481], [10.214, 9.434, 7.502], [2.733, 5.835, 4.944], [8.962, 10.432, 5.387], [8.343, 10.125, 0.443], [7.162, 11.104, 2.618], [1.444, 6.167, 9.778], [5.762, 7.878, 8.313], [6.389, 1.407, 6.418], [7.002, 7.731, 5.801], [4.604, 3.675, 1.957], [8.179, 7.004, 7.931], [0.006, 5.707, 5.322], [10.721, 10.03, 10.493], [6.561, 1.159, 9.059], [1.446, 5.081, 7.175], [9.27, 7.271, 4.532], [9.266, 2.487, 5.356], [0.044, 6.62, 2.875], [5.216, 5.557, 9.03], [7.336, 8.622, 3.269], [7.528, 9.595, 7.512], [5.48, 9.547, 1.397], [1.635, 7.436, 0.829], [10.89, 5.757, 0.445], [11.168, 0.676, 5.168], [0.567, 3.324, 5.114], [0.165, 9.318, 4.832], [2.028, 11.147, 10.404], [0.276, 3.799, 9.968], [6.073, 3.402, 10.346], [7.64, 5.617, 10.135], [4.945, 1.833, 3.77], [6.594, 1.095, 0.426], [6.958, 3.502, 3.229], [4.895, 4.559, 4.455], [9.016, 1.264, 1.337], [2.986, 5.175, 0.441], [8.718, 0.573, 7.639], [11.141, 1.262, 9.619], [10.729, 2.147, 3.081], [9.872, 4.566, 6.901], [0.319, 0.642, 0.99], [9.343, 4.836, 3.595], [1.496, 7.647, 6.416], [3.815, 7.199, 10.281], [3.698, 0.033, 8.338], [3.683, 6.342, 7.322], [10.16, 10.81, 3.025], [10.295, 8.283, 1.118], [2.729, 9.059, 4.518], [4.746, 7.412, 4.71]], "Si": [[10.403, 0.915, 2.1], [8.695, 3.59, 6.459], [4.312, 8.968, 4.881], [3.072, 0.879, 9.582], [7.773, 0.258, 1.153], [7.665, 7.488, 4.347], [10.326, 6.082, 4.075], [1.524, 9.07, 5.636], [8.667, 6.647, 9.429], [9.55, 9.139, 11.176], [0.115, 7.054, 1.334], [0.072, 5.369, 10.14], [7.069, 8.076, 7.38], [10.765, 2.178, 4.709], [6.122, 5.022, 10.248], [5.906, 1.792, 10.358], [4.319, 5.14, 1.348], [4.316, 7.121, 8.648], [4.132, 6.0, 4.167], [7.767, 4.69, 3.975], [2.305, 6.239, 6.46], [2.488, 6.566, 10.948], [0.416, 0.132, 10.66], [8.975, 10.28, 7.089], [5.306, 3.307, 3.399], [0.226, 4.28, 6.425], [6.261, 9.713, 2.742], [7.348, 1.45, 7.663], [0.675, 2.561, 8.983], [10.387, 10.569, 4.628], [3.368, 9.862, 7.564]]}}, "run_times": ["melt and quench on the learned potential PET-MAD-S 1.6 (with VASP's single points, to correct its pressure), 5 runs (99 atoms): 3,536 to 7,192 s each on 4 vCPUs (AMD EPYC, Intel Xeon).", "r²SCAN+rVV10 relaxation in VASP, 6 runs (99 to 102 atoms): 527 to 3,554 s each on 16 vCPUs (AMD EPYC).", "r²SCAN response to a field in VASP, 4 runs (99 atoms): 1,320 to 2,521 s each on 16 vCPUs (AMD EPYC).", "r²SCAN response to a field in VASP (again, by damped steps, as the Born charges had missed their sum rule), 3 runs (99 atoms): 953 to 2,327 s each on 16 vCPUs (AMD EPYC, Intel Xeon).", "r²SCAN+rVV10 force constants in VASP, 4 runs (99 atoms): 998 to 1,374 s each on 16 vCPUs (AMD EPYC, Intel Xeon).", "r²SCAN+rVV10 elastic constants in VASP, 6 runs (99 to 102 atoms): 1,428 to 3,071 s each on 16 vCPUs (AMD EPYC, Intel Xeon).", "HSE06 levels in VASP, 4 runs (99 atoms): 138 to 206 s each on 16 vCPUs (AMD EPYC, Intel Xeon).", "r²SCAN optical spectrum in VASP, 4 runs (99 atoms): 458 to 613 s each on 16 vCPUs (AMD EPYC, Intel Xeon).", "melt and quench on the learned potential PET-MAD-S 1.6 (102 atoms): 4,654 s on 4 vCPUs (AMD EPYC)."]}